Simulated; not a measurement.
{"formula": "Ca3Au2Zn3", "space_group": "Cmcm", "property": "orbital make-up of the electronic states", "method": {"name": "r²SCAN, with Löwdin's projections of the states", "program": "our DFT code", "known_error": "In our tests on 61 crystals, our DFT code and VASP agreed within 0.05 eV on a centre and 1 point on a share nine times in ten, but another choice of orbitals often changes a share by 10 to 60% of itself, and typically moves a centre by 0.1 eV, or by 0.3 for an early metal's d and 0.7 for a metal's p."}, "notes": ["Our DFT code projects the states on free atoms' orbitals, made orthogonal by Löwdin's method, and our own script averages over energy, so counts and shares are approximate.", "A shell's centre is the mean energy of the middle 80% of its filled states, over all its element's atoms, and its marks are the means around their 10% and 90% points. Its count includes its share of the bonds, so a formally empty shell has one too.", "In our tests against measurement (in arXiv:1505.05245 and arXiv:2007.11150), r²SCAN put the d states of Zn and Cd 1.6 to 3.2 eV too high.", "Energies are from the Fermi level, and states are counted down to −12 eV, or −17 for Zn 3d. A shell may have gaps between its marks, so its centre is a mean and needn't be a level. Weight in a distant band can pull a mark far out, and the centre too.", "Densities of states are of both spins, and are converged to about 5%, except beside narrow peaks and in dips. Those at the Fermi level are averaged over about 0.1 eV, so beside a steep edge they take in its tail.", "The empty d shell of Ca is projected on for the shares, and not for the counts.", "The d shell of Ca is wide enough to take in part of the neighbours' states, so its weight at the Fermi level can be too high.", "These states are calculated without spin–orbit coupling, which would split Au 5d."], "caution": "Some of these results are doubtful; see the notes after them.", "structure": {"cell": {"a": 4.399, "b": 10.659, "c": 15.315}, "sites": [["Ca", "4c", 0, 0.1282, 0.25], ["Ca", "8f", 0, 0.4113, 0.1053], ["Au", "8f", 0, 0.2948, 0.6041], ["Zn", "4c", 0, 0.8348, 0.25], ["Zn", "8f", 0, 0.1158, 0.0363]], "relaxed_in": "r²SCAN", "starting_structure": "a calculated one from the Alexandria database"}, "values": {"filled_shells": {"Au 5d": {"electrons_per_atom": 9.8, "centre_eV": -4.9, "lower_mark_eV": -6.0, "upper_mark_eV": -4.2}, "Zn 3d": {"electrons_per_atom": 10.0, "centre_eV": -7.46, "lower_mark_eV": -7.7, "upper_mark_eV": -7.1}}, "states_at_the_fermi_level_per_eV_per_atom": 0.56, "mean_states_per_eV_per_atom_in_ranges_from_the_fermi_level": {"−1.5 to 0 eV": 0.39, "−0.3 to 0 eV": 0.54, "0 to 0.3 eV": 0.51, "0 to 1.5 eV": 0.54}, "shares_at_the_fermi_level_percent": {"Ca 3d": 39, "Au 5d": 2, "the rest": 58}, "states_at_the_fermi_level_per_eV_per_atom_of_its_element": {"Ca 3d": 0.58, "Au 5d": 0.049, "Zn 3d": 0.005}}, "ground_state": {"method": "r²SCAN", "program": "our DFT code", "energy_above_hull_meV_per_atom": 27, "magnetic_order": "none"}, "notes_on_the_results": {"notes": ["Within 1.5 eV of the Fermi level the density of states, per eV and atom and averaged over about 0.1 eV, is highest (0.68) at +0.90 eV. Within 1.5 eV of the Fermi level it is lowest (0.23) at the lower end of that range.", "The rest of the states lies in shells that aren't named, such as most elements' outer s, or in no orbital, as between the atoms. At the Fermi level it is so large that the named shells are a poor description. Most metals' empty p shells aren't projected on, so their neighbours' counts and shares take in part of that weight."]}, "run_times": {"this_property": ["Our DFT code, r²SCAN single point with density of states, 2 runs (16 atoms, 243 k-points, 1,280-point k-mesh for the density of states): 54 to 57 s each on 16 vCPUs (AMD EPYC).", "Of these, the runs added for the analysis of the shells (methods run: r²SCAN) used 14 vCPU-minutes.", "Of these, the runs added for the analysis of the Fermi level (methods run: r²SCAN) used 15 vCPU-minutes.", "A calculation may also rest on runs that weren't added for it."]}}